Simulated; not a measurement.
{"formula": "Rb2CdUTe4", "space_group": "P2/m", "property": "magnetic ground state among collinear orders", "method": {"name": "r²SCAN+rVV10", "program": "dft", "known_error": "On compounds of Ce, Yb and the actinides in our tests, it told rightly whether a magnet has a net moment or is an antiferromagnet in 29 of 41, and gave moments to 30 of 43 that have no magnetic order. Its competing phases and elements may have used any of our builds. Put on one zero, their energies agreed within 0.13 meV per atom in nine of ten, but about one magnetic run in fifty ended in another state."}, "notes": ["The moments are spins alone, and a site's is that within a sphere whose radius is about 0.4 of its atom's shortest bond.", "A label such as Te1 counts that element's sites, in the structure's order.", "The values with spin–orbit coupling rest on a further run, with no atom moved and the spins started along c. All the others leave it out. A small change in an actinide's spin doesn't show that the coupling matters little.", "The polarisation is averaged over about 0.1 eV.", "A partly filled 5f shell has several states in r²SCAN, and a calculation can end in one that is up to 0.1 eV per atom above the lowest, with another gap and another ranking of the magnetic orders. In our tests, r²SCAN's volumes for metals with moments on uranium ran from 4% too small to 7% too large.", "The moments on uranium are the spins alone, without the orbital moment, which opposes the spin and is usually as large or larger. The real moments on uranium, and their order, may be quite different, and in many such metals they vanish.", "r²SCAN+rVV10 can give a metal moments that are too large, or that the real one lacks, and can choose the wrong order."], "caution": "Some of these results are doubtful; see the notes after them.", "values": {"magnetic_order": "ferromagnetic", "kind_of_order_is_decided_in_this_method": false, "net_moment_μB_per_formula_unit": 2.0, "magnetisation_T": 0.079, "site_moments_μB": {"U": 2.23, "Te1": -0.07, "Te2": -0.08}, "spin_polarisation_at_fermi_level_percent": 100, "whole_band_gap_of_the_insulating_spin_eV": 1.45, "with_spin_orbit": {"sizes_of_spin_moments_μB": {"U": 2.09}, "net_spin_moment_μB_per_formula_unit": 1.93}, "without_it_on_the_same_k_points": {"sizes_of_spin_moments_μB": {"U": 2.24}, "net_spin_moment_μB_per_formula_unit": 2.0}, "list_of_orders": [{"order": "spins opposed in none of the U–U pairs at 4.48 Å, none at 7.79 Å and all at 8.86 Å", "energy_meV_per_magnetic_atom": 0.0}, {"order": "parallel spins", "energy_meV_per_magnetic_atom": 0}, {"order": "spins opposed in none of the U–U pairs at 4.48 Å, all at 7.79 Å and all at 8.86 Å", "energy_meV_per_magnetic_atom": 3.6}, {"order": "spins opposed in none of the U–U pairs at 4.48 Å, all at 7.79 Å and none at 8.86 Å", "energy_meV_per_magnetic_atom": 4.8}, {"order": "spins opposed in all of the U–U pairs at 4.48 Å, none at 7.79 Å and all at 8.86 Å", "energy_meV_per_magnetic_atom": 5.2}]}, "structure": {"cell": {"a": 7.786, "b": 4.482, "c": 8.865, "beta": 108.27}, "sites": [["Rb", "1a", 0, 0, 0], ["Rb", "1e", 0.5, 0.5, 0], ["Cd", "1f", 0, 0.5, 0.5], ["U", "1g", 0.5, 0, 0.5], ["Te", "2m", 0.2283, 0, 0.6901], ["Te", "2n", 0.2752, 0.5, 0.2926]], "relaxed_in": "r²SCAN+rVV10", "starting_structure": "a calculated one from the Alexandria database"}, "ground_state": {"method": "r²SCAN+rVV10", "program": "dft", "energy_above_hull_meV_per_atom": 48}, "notes_on_the_results": {"notes": ["By their coarse meshes of k-points, the list's energies can be several meV off.", "The magnetic order is undecided, since the lowest states are too close to rank with confidence. One of them has opposed spins and no net moment, and the values are for another.", "No state is clearly lower than this one, of those found from nine collinear starts. The list's distances and energies, per U, are from rougher runs with fewer k-points, on the structure relaxed from parallel spins. With the two compared states relaxed and with the full k-points, the best other state lies 0.1 meV per U lower. That is so slight that parallel spins are shown by convention. The list leaves out further states, from +5.3 up.", "It is a half-metal, with its gap in the minority spin. DFT can miss strong correlation in the 5f bands of uranium, so the real states at the Fermi level may be quite different."]}}